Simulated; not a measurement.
{"formula": "Sr2MgAg2", "space_group": "C2/c", "property": "plasma frequency and Fermi velocity", "method": {"name": "r²SCAN", "program": "The DFT code and BoltzTraP2 26.3.1", "known_error": "In our tests on 28 metals, its plasma frequencies missed the measured ones by 13% in the median and were mostly too high, most of all in the magnets Fe and FeSn, at 1.7 and 2.6 times the measured."}, "notes": ["BoltzTraP2 interpolated the bands from 1403 irreducible k-points. The sums over the Fermi surface are at 300 K, without spin–orbit coupling. The plasma frequency is Drude's, unscreened. All electrons are taken to have one mean free path λ, which isn't calculated. Correlations that make electrons heavier are left out."], "values": {"plasma_frequency_eV": 3.64, "rms_fermi_velocity_1e5_m_per_s": 5.25, "resistivity_times_mean_free_path_1e-16_ohm_m2": 21.2, "lowest_plasma_frequency_eV": 3.4, "highest_plasma_frequency_eV": 4.06, "resistivity_times_mean_free_path_along_best_axis_1e-16_ohm_m2": 17.9, "resistivity_times_mean_free_path_along_worst_axis_1e-16_ohm_m2": 23.8}, "structure": {"cell": {"a": 11.224, "b": 6.306, "c": 8.569, "beta": 103.95}, "sites": [["Sr", "8f", 0.1479, 0.1397, 0.1467], ["Mg", "4e", 0, 0.6268, 0.25], ["Ag", "8f", 0.1375, 0.3589, 0.5028]], "relaxed_in": "r²SCAN", "starting_structure": "a calculated one, made by putting other elements into a structure from the Materials Project or the Crystallography Open Database and relaxing it with the learned potential PET-OMat"}, "ground_state": {"method": "r²SCAN", "program": "dft", "energy_above_hull_meV_per_atom": 10, "magnetic_order": "none"}, "notes_on_the_results": {"notes": ["The plasma frequency is 4.06 eV at 13° from [10−1], 3.43 along b and 3.40 at 2° from [101], with a root mean square of 3.64. On their own k-mesh, these sums have 0.54 states per eV and atom at the Fermi level.", "The resistivity times λ is 17.9 × 10⁻¹⁶ Ω m² at 16° from [10−1], 22.9 along b and 23.8 along [101], with a harmonic mean of 21.2."]}, "run_times": {"this_property": ["r²SCAN single point with band energies, 8 runs (10 atoms, 192 k-points): from 10 s (bands at 73 k-points) to 33 s (bands at 701 k-points) on 16 vCPUs (AMD EPYC), summing to 3.3 min.", "BoltzTraP2, band interpolation and Boltzmann transport, 4 runs (10 atoms): from 4 s (6 bands, 73 irreducible k-points) to 16 s (7 bands, 1,403 irreducible k-points) on 4 vCPUs (AMD EPYC), summing to 33 s.", "Together these used 55 vCPU-minutes."]}}